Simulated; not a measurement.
{"formula": "Ca2Ir2B", "space_group": "Immm", "property": "vacancy", "of": {"defect": "B vacancy", "charge": 0}, "method": {"name": "r²SCAN supercell, relaxed in a fixed cell", "program": "dft", "known_error": "In 25 pure metals the vacancy's energy was 0.3 eV from the measured one on average and up to 1.1 eV off; no alloy or metallic compound was checked, and of magnetic compounds only two oxides, whose O vacancies were 0.3 and 0.9 eV too high."}, "notes": ["It is in a supercell of 60 atoms that repeats every 11.0 Å.", "In the compound the chemical potential of B is at most its element's, and wherever it is lower, the vacancy costs less by as much.", "The values leave out spin–orbit coupling."], "values": {"formation_energy_with_its_atom_put_in_its_element_eV": 2.43, "the_same_with_no_atom_moved_eV": 2.78, "element_as": "α-rhombohedral B (space group R-3m)", "change_of_net_moment_muB": 0.0}, "structure": {"cell": {"a": 3.24, "b": 6.015, "c": 9.177}, "sites": [["Ca", "4i", 0, 0, 0.296], ["Ir", "4g", 0, 0.2273, 0], ["B", "2b", 0, 0.5, 0.5]], "relaxed_in": "r²SCAN", "starting_structure": "a calculated one from the Alexandria database"}, "ground_state": {"method": "r²SCAN", "program": "dft", "energy_above_hull_meV_per_atom": 90, "magnetic_order": "none"}, "notes_on_the_results": {"notes": ["Relaxing moves the nearest atoms: 4 Ir by between 0.76 Å inwards and 0.19 Å outwards. The distances that shorten by 0.4 Å or more, to under 3.6 Å, are 1 Ir–Ir from 4.24 to 2.72 Å and 2 Ir–Ir from 3.24 to 2.74 Å.", "A learned potential (PET-OMat) gave DFT its first guess. It also pushed the atoms around this vacancy to look for other minima, and the lowest that it reached in that way led DFT to the form that counts. Such a search can miss a still lower one. Also relaxed: the same site from its first guess, 0.03 eV higher (its largest move is Ir's 0.19 Å)."]}, "run_times": {"this_property": ["The learned potential PET-OMat, relaxations of a supercell with a vacancy (59 atoms, 1 defect position): 24 s on 16 vCPUs (Intel Xeon).", "r²SCAN relaxation in a fixed cell, 3 runs (16 k-points): from 31 s (59 atoms, 6 steps) to 40 s (60 atoms, 4 steps) on 16 vCPUs, summing to 1.8 min.", "r²SCAN single point, 8 runs: from 14 s (59 atoms, 16 k-points) to 1.8 min (59 atoms, 189 k-points) on 16 vCPUs, summing to 7.8 min.", "r²SCAN single point (5 atoms, 192 k-points): 7 s on 4 vCPUs (Intel Xeon).", "Together these used 2.7 vCPU-hours.", "Its runs, timed or not, include those on the perfect crystal, but not any shared ones behind its element's energy."]}}